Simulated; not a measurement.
{"formula": "C18H18N4O8S2Zn", "space_group": "P-1", "property": "orbital make-up of the electronic states", "method": {"name": "r²SCAN+rVV10, with Löwdin's projections of the states", "program": "our DFT code", "known_error": "In our tests on 61 crystals, our DFT code and VASP agreed within 0.05 eV on a centre and 1 point on a share nine times in ten, but another choice of orbitals often changes a share by 10 to 60% of itself, and typically moves a centre by 0.1 eV, or by 0.3 for an early metal's d and 0.7 for a metal's p."}, "notes": ["Our DFT code projects the states on free atoms' orbitals, made orthogonal by Löwdin's method, and our own script averages over energy, so counts and shares are approximate.", "A shell's centre is the mean energy of the middle 80% of its filled states, over all its element's atoms, and its marks are the means around their 10% and 90% points. Its count includes its share of the bonds, so a formally empty shell has one too.", "What a shell has below the lowest energy that is counted, as in the 2s bands of N, O and F, is left out, so its count can be short.", "In our tests against measurement (in arXiv:1505.05245 and arXiv:2007.11150), r²SCAN put the d states of Zn and Cd 1.6 to 3.2 eV too high.", "Energies are from the valence-band top, and states are counted down to −12 eV, or −17 for Zn 3d. A shell may have gaps between its marks, so its centre is a mean and needn't be a level. Weight in a distant band can pull a mark far out, and the centre too.", "The shares of the highest filled and the lowest empty state are means over any states that are degenerate with them. Those within 0.3 eV can differ, since a flatter band nearby can outweigh that state.", "The rest of the states lies in shells that aren't named, such as most elements' outer s, or in no orbital, as between the atoms. Most metals' empty p shells aren't projected on, so their neighbours' counts and shares take in part of that weight.", "The remaining notes are on the crystal's structure and ground state.", "In a crystal of molecules, the gap in r²SCAN+rVV10 was typically 35 to 45% narrower than by G₀W₀ in our tests."], "structure": {"cell": {"a": 6.186, "b": 6.727, "c": 12.505, "alpha": 101.95, "beta": 95.27, "gamma": 106.49}, "sites": [["N", "2i", 0.0419, 0.9272, 0.832], ["N", "2i", 0.1102, 0.3091, 0.5876], ["H", "2i", 0.0818, 0.7089, 0.0845], ["H", "2i", 0.2188, 0.7037, 0.9878], ["H", "2i", 0.254, 0.6255, 0.2353], ["H", "2i", 0.2983, 0.2519, 0.4161], ["H", "2i", 0.2864, 0.3516, -0.0212], ["H", "2i", 0.3054, 0.1486, 0.2139], ["H", "2i", 0.3934, 0.9997, 0.8617], ["H", "2i", 0.4299, 0.9043, 0.6633], ["H", "2i", 0.3978, 0.3542, 0.0983], ["Zn", "1a", 0, 0, 0], ["C", "2i", 0.0565, 0.3605, 0.6907], ["C", "2i", 0.0667, 0.8179, 0.6064], ["C", "2i", 0.0717, 0.7537, 0.4883], ["C", "2i", 0.1421, 0.1945, 0.3569], ["C", "2i", 0.146, 0.1385, 0.2448], ["C", "2i", 0.1704, 0.661, 0.3056], ["C", "2i", 0.2351, 0.4436, 0.7915], ["C", "2i", 0.2438, 0.942, 0.7976], ["C", "2i", 0.2627, 0.8895, 0.6866], ["O", "2i", 0.1615, 0.4603, 0.8841], ["O", "2i", 0.1918, 0.8037, 0.0504], ["O", "2i", 0.3086, 0.2584, 0.0269], ["O", "2i", 0.4404, 0.495, 0.7807], ["S", "2i", 0.3211, 0.7459, 0.4355]], "relaxed_in": "r²SCAN+rVV10", "starting_structure": "a measured one from the Crystallography Open Database"}, "values": {"filled_shells": {"N 2p": {"electrons_per_atom": 3.6, "centre_eV": -3.92, "lower_mark_eV": -9.1, "upper_mark_eV": -0.9}, "H 1s": {"electrons_per_atom": 0.5, "centre_eV": -6.41, "lower_mark_eV": -9.7, "upper_mark_eV": -3.4}, "Zn 3d": {"electrons_per_atom": 10.0, "centre_eV": -4.08, "lower_mark_eV": -5.3, "upper_mark_eV": -2.1}, "C 2p": {"electrons_per_atom": 2.6, "centre_eV": -5.13, "lower_mark_eV": -9.9, "upper_mark_eV": -1.0}, "O 2p": {"electrons_per_atom": 4.9, "centre_eV": -3.49, "lower_mark_eV": -7.5, "upper_mark_eV": -0.7}, "S 3p": {"electrons_per_atom": 3.7, "centre_eV": -3.45, "lower_mark_eV": -7.6, "upper_mark_eV": -1.0}}, "shares_within_0.3_eV_of_the_valence_band_top_percent": {"C 2p": 78, "N 2p": 9, "O 2p": 7, "S 3p": 5, "the rest": 1}, "shares_within_0.3_eV_of_the_conduction_band_bottom_percent": {"C 2p": 59, "N 2p": 26, "S 3p": 11, "the rest": 4}, "shares_of_the_highest_filled_state_percent": {"C 2p": 80, "O 2p": 8, "N 2p": 7, "S 3p": 5, "the rest": 1}, "shares_of_the_lowest_empty_state_percent": {"C 2p": 57, "N 2p": 27, "S 3p": 11, "the rest": 4}}, "ground_state": {"method": "r²SCAN+rVV10", "program": "our DFT code", "energy_above_hull_meV_per_atom": 196, "magnetic_order": "none"}, "notes_on_the_results": {"notes": ["The remaining notes are on the crystal's structure and ground state.", "Its volume ends 6% smaller than in the measured structure from which it began. The calculation leaves out thermal and zero-point expansion."]}, "run_times": {"this_property": ["Our DFT code, r²SCAN+rVV10 single point with density of states (51 atoms, 60 k-points, 450-point k-mesh for the density of states): 2.1 min on 16 vCPUs (AMD EPYC)."]}}